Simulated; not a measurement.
{"formula": "Hf(CN2)2", "space_group": "Pbcn", "property": "band gap under pressure", "method": {"name": "r²SCAN, from cells of slightly less and more volume with the shape and atoms relaxed, at 0 K", "program": "dft", "known_error": "In our tests of r²SCAN on nine mostly stiff crystals without moments, the gap's dE/d ln V was on average 1.0 eV from the measured one and its dE/dP 7 meV per GPa, though a soft crystal's error per GPa can be many times that."}, "notes": ["The slopes leave out spin–orbit coupling, which can change them.", "The remaining notes are on the crystal's structure and ground state.", "The gap in r²SCAN is typically 20 to 30% too narrow, by our tests."], "caution": "Some of these results are doubtful; see the notes after them.", "values": {"gap_slope_with_pressure_meV_per_GPa": 202, "gap_slope_with_log_volume_eV": -3.56, "least_direct_gap_slope_with_log_volume_eV": -3.56, "hydrostatic_bulk_modulus_GPa": 17.7}, "structure": {"cell": {"a": 9.234, "b": 8.236, "c": 5.945}, "sites": [["Hf", "4c", 0, 0.1135, 0.25], ["C", "8d", 0.2353, 0.1449, 0.6118], ["N", "8d", 0.1208, 0.0744, 0.5607], ["N", "8d", 0.1546, 0.2872, 0.1579]], "relaxed_in": "r²SCAN", "starting_structure": "a calculated one from the Open Quantum Materials Database"}, "ground_state": {"method": "r²SCAN", "program": "dft", "energy_above_hull_meV_per_atom": 25, "band_gap_eV": 3.11, "band_gap_with_spin_orbit_eV": 3.11, "magnetic_order": "none"}, "notes_on_the_results": {"notes": ["With 2% less and more volume (steps of 0.02 in ln V), and the shape and atoms relaxed, the pressure changes by +0.31 and −0.40 GPa, which is a bulk modulus of 17.7 GPa. Each 1% of volume changes a by −0.73%, b by 1.25% and c by 0.48%.", "The r²SCAN gap changes by +72 meV when squeezed and by −71 meV when stretched, so dE/d ln V is −3.56 eV and dE/dP is 201.5 meV per GPa.", "The gap stays direct, so the least direct gap has nearly the same slope.", "Its elastic constants give a hydrostatic bulk modulus of 16.2 GPa instead, so the modulus and any slopes are rough."]}, "run_times": {"this_property": ["r²SCAN relaxation in a fixed cell, 8 runs (28 atoms, 90 k-points): from 20 s to 37 s (both of those: 4 steps) on 16 vCPUs (AMD EPYC), summing to 4.0 min.", "r²SCAN single point with band energies, 3 runs (28 atoms, 24 k-points): from 11 s (bands at 52 k-points) to 14 s (bands at 46 k-points) on 16 vCPUs (AMD EPYC), summing to 37 s.", "Together these used 75 vCPU-minutes."]}}